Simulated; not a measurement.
{"formula": "BAs", "space_group": "F-43m", "property": "electronic permittivity and Born charges", "method": {"name": "HSE06 perturbation theory, with the ions held, on the structure from r²SCAN", "program": "dft", "known_error": "In our tests of HSE06 on 19 crystals without moments, the electronic permittivity was typically 2% from the measured one, and at worst 35% too low."}, "notes": ["The indices and the reflectance, at normal incidence, hold well below the gap and above the vibrations, and the polarisability is by Clausius and Mossotti's relation.", "The structure's stability wasn't tested in HSE06.", "The remaining notes are on the crystal's structure and ground state.", "The gap in r²SCAN is typically 20 to 30% too narrow, by our tests."], "caution": "Some of these results are doubtful; see the notes after them.", "structure": {"cell": {"a": 4.784}, "sites": [["B", "4a", 0, 0, 0], ["As", "4c", 0.25, 0.25, 0.25]], "relaxed_in": "r²SCAN", "starting_structure": "a measured one from the Crystallography Open Database"}, "values": {"electronic_permittivity": 8.93, "refractive_index": 2.99, "principal_refractive_indices": [2.989, 2.989, 2.989], "birefringence": 0.0, "reflectance_below_the_gap": 0.249, "electronic_polarisability_Å3_per_formula_unit": 4.74, "electronic_permittivity_tensor": [[8.93, 0, 0], [0, 8.93, 0], [0, 0, 8.93]], "born_charges_e": [{"site": "B", "mean": -0.42}, {"site": "As", "mean": 0.42}]}, "measured": ["The measured refractive index is 3.04, in the near infrared, at room temperature, from transmittance and reflectance, on single crystals (Song et al., arXiv:1911.04914, 2019).", "An index that is measured with visible or near-infrared light lies above its long-wavelength limit, and the more so the nearer the light is to the gap.", "Measured: refractive index 3.29 (at 657 nm, Fabry-Perot interference).", "Measured: refractive index 3.04 (at 908 nm, Fabry-Perot interference)."], "ground_state": {"method": "r²SCAN", "program": "dft", "energy_above_hull_meV_per_atom": 19, "magnetic_order": "none"}, "notes_on_the_results": {"notes": ["Where the gap without exact exchange is narrow or closed, as it is here, HSE06's electronic permittivity can be far off."]}, "run_times": {"this_property": ["HSE06 single point (2 atoms, 5×5×5 k-mesh): 3 s on 16 vCPUs (AMD EPYC).", "HSE06 DFPT permittivity and Born charges with their ground state (2 atoms, 5×5×5 k-mesh, 6×6×6 k-mesh for the field's response in a reduced basis, 4×4×4 k-mesh for the exact exchange in that response): 12 s on 16 vCPUs (AMD EPYC).", "Together these used 4.0 vCPU-minutes."]}}